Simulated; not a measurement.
{"formula": "Er5CoSb2", "space_group": "Pnma", "property": "a calculation that gave no result", "of": {"calculation": "a Mössbauer calculation", "settings": {"element": "Sb"}}, "method": {"name": "a Mössbauer calculation, for the crystal as relaxed in r²SCAN+rVV10", "program": "our DFT code"}, "notes": ["The remaining notes are on the crystal's structure and ground state.", "Er is calculated as trivalent, with its 4f electrons held in the core, so their moment and levels are left out. Its PAW file is pslibrary's, regenerated with an added f projector that was set by agreement with VASP."], "caution": "The crystal's structure or ground state is in some doubt; see the notes after the results.", "structure": {"cell": {"a": 11.968, "b": 8.624, "c": 7.75}, "sites": [["Er", "4c", 0.002, 0.25, 0.0495], ["Er", "4c", 0.1924, 0.25, 0.6244], ["Er", "4c", 0.2966, 0.25, 0.1564], ["Er", "8d", 0.0653, 0.5359, 0.3234], ["Co", "4c", 0.0097, 0.25, 0.4342], ["Sb", "8d", 0.1726, 0.0079, 0.932]], "relaxed_in": "r²SCAN+rVV10", "starting_structure": "a calculated one from the Materials Project"}, "ground_state": {"method": "r²SCAN+rVV10", "program": "our DFT code", "energy_above_hull_meV_per_atom": 0, "magnetic_order_without_4f_moments": "ferromagnetic", "kind_of_order_is_decided_in_this_method": false}, "notes_on_the_results": {"notes": ["The electrons settled in another state when they were calculated again.", "The remaining notes are on the crystal's structure and ground state.", "The magnetic order is undecided, since the lowest states are too close to rank with confidence. DFT often gives a metal weak moments, outside its 4f shells, that the real one lacks, so this one's may not be real. In the real crystal, ordered 4f spins can induce such weak moments, and set their order."]}, "run_times": {"this_calculation": ["Our DFT code, r²SCAN+rVV10 single point with electric field gradients, 2 runs (32 atoms, 144 k-points, spin-polarised): 5.5 to 8.8 min each on 16 vCPUs (AMD EPYC)."]}}